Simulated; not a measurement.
{"formula": "Ir2ZrIn", "space_group": "Pmmm", "property": "Mössbauer parameters", "of": {"nucleus": "193Ir"}, "method": {"name": "r²SCAN", "program": "dft", "known_error": "These runs use's own PAW data, which differ from the ground state's."}, "notes": ["Spin–orbit coupling is left out, which can move the gradients at and beside Ir and In. In our tests it moved some heavy elements' by next to nothing, and Bi's in Bi₂Se₃ by over half."], "caution": "The crystal's structure or ground state is in some doubt; see the notes after the results.", "values": {"sites": {"Ir": {"isomer_shift_mm_per_s": 0.16, "quadrupole_splitting_mm_per_s": 1.68, "Vzz_1e21_V_per_m2": 9.91, "asymmetry": 0.8, "Vzz_axis": "along b"}}}, "structure": {"cell": {"a": 3.117, "b": 3.627, "c": 6.102}, "sites": [["Ir", "2q", 0, 0, 0.2477], ["Zr", "1f", 0.5, 0.5, 0], ["In", "1h", 0.5, 0.5, 0.5]], "relaxed_in": "r²SCAN", "starting_structure": "a calculated one from the Alexandria database"}, "ground_state": {"method": "r²SCAN", "program": "dft", "energy_above_hull_meV_per_atom": 67, "magnetic_order": "none"}, "notes_on_the_results": {"notes": ["The parameters are for atoms at rest. Velocities are for the γ ray of 73 keV. The splitting has the sign of eQVzz, for the ground level's tabulated quadrupole moment Q of +751 mb (Stone, IAEA, INDC(NDS)-0833, 2021).", "By Löwdin's projections in the DFT code, Ir's d orbitals hold 8.10 electrons, and dxy + dx²−y² − (dxz + dyz)/2 − dz² is −0.08, with z along the axis of Vzz. These counts move charge from anions to cations, so they compare only between sites with like neighbours, and to about 0.03 electron. A positive imbalance makes Vzz more positive, but uneven p orbitals, which aren't counted, often outweigh it.", "The isomer shift is against Ir metal, from the density at the nucleus by a straight line that is fitted to the measured shifts of 7 sites. So few sites make the known error itself unsure, and five of them are complex ions, which we calculated in salts of our own choice.", "The remaining notes are on the crystal's structure and ground state.", "The crystal lies 67 meV per atom above another structure of this formula, one from OQMD in space group I4/mmm."]}, "run_times": {"this_property": ["r²SCAN single point with electric field gradients (4 atoms, 14,300 k-points): 1.7 min on 4 vCPUs (Intel Xeon).", "r²SCAN single point with electric field gradients on a coarser k-mesh as a check (4 atoms, 5,700 k-points): 58 s on 4 vCPUs (Intel Xeon).", "r²SCAN single point (4 atoms, 3,120 k-points): 44 s on 4 vCPUs (Intel Xeon).", "Together these used 14 vCPU-minutes."]}}